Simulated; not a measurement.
{"formula": "NaMoO(P2O7)", "space_group": "P2_12_12_1", "property": "band gap and magnetic moments under pressure", "method": {"name": "r²SCAN+U (U = 2.7 eV on Mo), from cells of slightly less and more volume with the shape and atoms relaxed, at 0 K", "program": "dft", "known_error": "In our tests of r²SCAN on nine mostly stiff crystals without moments, the gap's dE/d ln V was on average 1.0 eV from the measured one and its dE/dP 7 meV per GPa, though a soft crystal's error per GPa can be many times that, and those tests say nothing of a magnet's slopes."}, "notes": ["The remaining notes are on the crystal's structure and ground state.", "The gap in r²SCAN+U may be too narrow, but a U on Mo or W can also open a gap in a crystal that is really a metal.", "r²SCAN+U can choose the wrong magnetic order, or give one to a crystal that really has none.", "A U can give moments to a compound with one d electron that really has none, as it does the metal SrVO₃, and VO₂, whose ions really pair."], "caution": "Some of these results are doubtful; see the notes after them.", "structure": {"cell": {"a": 5.195, "b": 10.506, "c": 11.381}, "sites": [["Na", "4a", 0.2111, 0.1852, 0.3795], ["Mo", "4a", 0.2726, 0.4148, 0.1419], ["P", "4a", 0.2599, 0.1366, 0.681], ["P", "4a", 0.2956, 0.0904, 0.0412], ["O", "4a", -0.0976, 0.5469, 0.5493], ["O", "4a", 0.0137, 0.6659, 0.7742], ["O", "4a", -0.0612, 0.9574, 0.5034], ["O", "4a", 0.0435, 0.8407, 0.2786], ["O", "4a", 0.1756, 0.7969, 0.07], ["O", "4a", 0.2134, 0.7709, 0.5694], ["O", "4a", 0.2646, 0.9828, 0.6618], ["O", "4a", 0.2454, 0.5581, 0.2044]], "relaxed_in": "r²SCAN+U (U = 2.7 eV on Mo)", "starting_structure": "a calculated one from the Materials Project"}, "values": {"gap_slope_with_pressure_meV_per_GPa": 27.1, "gap_slope_with_log_volume_eV": -0.74, "least_direct_gap_slope_with_log_volume_eV": -0.7, "log_moment_slope_with_log_volume": -0.04, "hydrostatic_bulk_modulus_GPa": 27.4}, "ground_state": {"method": "r²SCAN+U", "program": "dft", "energy_above_hull_meV_per_atom": 4, "band_gap_eV": 2.79, "magnetic_order": "antiferromagnetic"}, "notes_on_the_results": {"notes": ["With 2% less and more volume (steps of 0.02 in ln V), and the shape and atoms relaxed, in the same magnetic order, the pressure changes by +0.66 and −0.44 GPa, which is a bulk modulus of 27.4 GPa. Each 1% of volume changes a by 0.00%, b by 0.73% and c by 0.27%.", "The r²SCAN+U gap changes by +17 meV when squeezed and by −12 meV when stretched, so dE/d ln V is −0.74 eV and dE/dP is 27.1 meV per GPa.", "The least direct gap changes by +15 meV when squeezed and by −12 meV when stretched, so its dE/d ln V is −0.70 eV and its dE/dP is 25.4 meV per GPa.", "The integral of the spin density's size, which is 0.11 μB per atom, changes by +0.06% when squeezed and by −0.10% when stretched, so d ln m/d ln V is −0.04.", "A slope of under 1 eV in the volume is within the method's error, so even its sign is unsure.", "The remaining notes are on the crystal's structure and ground state.", "The crystal's relaxation moved far from the starting structure."]}, "run_times": {"this_property": ["r²SCAN+U relaxation in a fixed cell, 9 runs (96 atoms, 36 k-points, spin-polarised): from 7.6 min (5 steps) to 13 min (8 steps) on 16 vCPUs (AMD EPYC), summing to 98 min.", "r²SCAN+U single point with band energies, 3 runs (96 atoms, 36 k-points, spin-polarised): from 5.9 min (bands at 66 k-points) to 10 min (bands at 67 k-points) on 16 vCPUs (AMD EPYC), summing to 23 min.", "Together these used 32 vCPU-hours."]}}